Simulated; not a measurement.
{"formula": "Mn4AuGaN2", "space_group": "P-6m2", "property": "Bader charges", "method": {"name": "r²SCAN, with Bader's analysis of the density", "program": "our DFT code", "known_error": "In our tests on over 100 crystals, our DFT code's and VASP's mean charges of an element differed by 0.01 e in the median, and by about 0.3 e at most, in perchlorates, where our DFT code's match a calculation with all the electrons."}, "notes": ["Sites are numbered by element in the order of the structure's list, and are given only where an element's atoms differ by 0.05 e or more.", "A Bader charge is not an oxidation state: in a salt it's usually smaller, and in an alloy it also counts how the atoms share the space.", "Our own script averages the atoms' charges, and gives any maximum of the density on a bond between two like atoms of a non-metal or metalloid to those atoms.", "Electrons between the atoms, as in an electride, count as an atom's unless the density has a maximum there.", "The values leave out spin–orbit coupling.", "The remaining notes are on the crystal's structure and ground state.", "r²SCAN can give a metal moments that are too large, or that the real one lacks, and can choose the wrong order.", "r²SCAN's large moments on Mn made several metals' volumes over 5% too large in our tests."], "caution": "The crystal's structure or ground state is in some doubt; see the notes after the results.", "structure": {"cell": {"a": 2.975, "c": 13.221}, "sites": [["Mn", "2g", 0, 0, 0.3406], ["Mn", "2h", "1/3", "2/3", 0.1669], ["Au", "1a", 0, 0, 0], ["Ga", "1d", "1/3", "2/3", 0.5], ["N", "2i", "2/3", "1/3", 0.2532]], "relaxed_in": "r²SCAN", "starting_structure": "a calculated one from the Open Quantum Materials Database"}, "values": {"mean_charges_e": {"Mn": 1.08, "Au": -0.71, "Ga": -0.41, "N": -1.6}, "charges_of_unlike_sites_e": {"Mn1": 1.0, "Mn2": 1.16}, "mean_basin_volumes_Å3": {"Mn": 10.3, "Au": 20.7, "Ga": 18.1, "N": 10.7}}, "ground_state": {"method": "r²SCAN", "program": "our DFT code", "energy_above_hull_meV_per_atom": 73, "magnetic_order": "antiferromagnetic"}, "notes_on_the_results": {"notes": ["The remaining notes are on the crystal's structure and ground state.", "In its magnetic order, a distortion strains the crystal by up to 1.4% and shifts atoms by up to 0.08 Å, which is averaged out in the structure that is given."]}, "run_times": {"this_property": ["Our DFT code, r²SCAN single point with Bader charges (16 atoms, 648 k-points, spin-polarised): 85 s on 16 vCPUs (AMD EPYC)."]}}